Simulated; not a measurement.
{"formula": "Ni6IrPd", "space_group": "P4/mmm", "property": "electric field gradients and quadrupole couplings", "method": {"name": "r²SCAN", "program": "our DFT code", "known_error": "These runs use our DFT code's usual PAW data, as the ground state did."}, "notes": ["The gradients are for atoms at rest. Vzz is the tensor's principal value of largest size. A coupling is the size of eQVzz/h, for the isotope's tabulated quadrupole moment Q (Stone, IAEA, INDC(NDS)-0833, 2021). A site's number counts its element's sites in the structure's order.", "Spin–orbit coupling is left out, which can move the gradients at and beside Ir. In our tests it moved some heavy elements' by next to nothing, and Bi's in Bi₂Se₃ by over half.", "The gradients are those of the magnetic state, whose order, uneven filling of the orbitals or slight distortion can give a site a gradient or an asymmetry that the structure's symmetry forbids. Where it makes a site's atoms differ, the largest is given. An NQR line leaves out the hyperfine field of that order, which would split it.", "The remaining notes are on the crystal's structure and ground state.", "The magnetic orders were compared without spin–orbit coupling, which is strong on Ir, and can change which is lowest.", "r²SCAN can give a metal moments that are too large, or that the real one lacks, and can choose the wrong order."], "caution": "Some of these results are doubtful; see the notes after them.", "structure": {"cell": {"a": 3.603, "c": 7.209}, "sites": [["Ni", "1a", 0, 0, 0], ["Ni", "1b", 0, 0, 0.5], ["Ni", "4i", 0, 0.5, 0.2463], ["Ir", "1c", 0.5, 0.5, 0], ["Pd", "1d", 0.5, 0.5, 0.5]], "relaxed_in": "r²SCAN", "starting_structure": "a calculated one from the Alexandria database"}, "values": {"sites": {"Ni1": {"Vzz_1e21_V_per_m2": 1.41, "asymmetry": 0.0, "isotope": "61Ni", "quadrupole_coupling_size_MHz": 5.54, "highest_NQR_line_MHz": 2.77}, "Ni2": {"Vzz_1e21_V_per_m2": 1.19, "asymmetry": 0.0, "isotope": "61Ni", "quadrupole_coupling_size_MHz": 4.65, "highest_NQR_line_MHz": 2.33}, "Ni3": {"Vzz_1e21_V_per_m2": 2.68, "asymmetry": 0.15, "isotope": "61Ni", "quadrupole_coupling_size_MHz": 10.5, "highest_NQR_line_MHz": 5.27}, "Ir": {"Vzz_1e21_V_per_m2": -1.62, "asymmetry": 0.0, "Vzz_axis": "along c", "isotope": "191Ir", "quadrupole_coupling_size_MHz": 31.9, "highest_NQR_line_MHz": 16.0}, "Pd": {"Vzz_1e21_V_per_m2": -0.54, "asymmetry": 0.0, "isotope": "105Pd", "quadrupole_coupling_size_MHz": 8.58, "highest_NQR_line_MHz": 2.57}}}, "ground_state": {"method": "r²SCAN", "program": "our DFT code", "energy_above_hull_meV_per_atom": 32, "magnetic_order": "ferromagnetic"}, "notes_on_the_results": {"notes": ["At Ir, a coarser mesh of k-points changes the gradient by 8%.", "By Löwdin's projections in our DFT code, Ir's d orbitals hold 8.11 electrons, and dxy + dx²−y² − (dxz + dyz)/2 − dz² is 0.00, with z along the axis of Vzz. These counts move charge from anions to cations, so they compare only between sites with like neighbours, and to about 0.03 electron. A positive imbalance makes Vzz more positive, but uneven p orbitals, which aren't counted, often outweigh it.", "The gradient at Pd is what is left of large parts that cancel. In our repeats of gradients over 0.3 × 10²¹ V/m² that passed our other checks, our DFT code's and VASP's sizes differed by over a quarter at 3 of 36 sites of Pd.", "The gradient at Ir is less sure than the known error says.", "The gradient at Ni1, Ni2 and Ni3 is less sure than the known error says. In our repeats of gradients over 0.3 × 10²¹ V/m² that passed our other checks, our DFT code's and VASP's sizes differed by over a quarter at 17 of 48 sites of Ni, against 4% of the sites of most other elements.", "At Ni1, Ni2, Ni3 and Pd, a coarser mesh of k-points may change the gradient by up to a quarter, or by 0.04 × 10²¹ V/m² where it is small."]}, "run_times": {"this_property": ["Our DFT code, r²SCAN single point with electric field gradients (8 atoms, 4,096 k-points, spin-polarised): 83 s on 16 vCPUs (Intel Xeon).", "Our DFT code, r²SCAN single point with electric field gradients on a coarser k-mesh as a check, 3 runs (8 atoms, 1,960 k-points, spin-polarised): 90 s to 4.1 min each on 4 vCPUs (Intel Xeon), summing to 9.0 min.", "Our DFT code, r²SCAN search for the lowest filling of the orbitals with electric field gradients on a coarser k-mesh as a check (8 atoms, 1,960 k-points, spin-polarised): 3.0 min on 4 vCPUs (Intel Xeon).", "Our DFT code, r²SCAN single point (8 atoms, 968 k-points, spin-polarised): 2.1 min on 4 vCPUs (Intel Xeon).", "Together these used 78 vCPU-minutes."]}}